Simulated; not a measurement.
{"formula": "InS", "space_group": "P6_3/mmc", "property": "relaxed structure and formation energy", "method": {"name": "r²SCAN+rVV10", "program": "dft", "known_error": "On layered crystals in our tests, it missed measured formation enthalpies by 0.08 eV per atom and volumes by 1.9% on average. Its competing phases and elements may have used any of our builds. Put on one zero, their energies agreed within 0.13 meV per atom in nine of ten, but about one magnetic run in fifty ended in another state."}, "notes": ["A learned potential took the relaxation's first steps, and DFT finished it. No distortion of lower symmetry was looked for, except any that an order of spins or orbitals brings, so the crystal may be unstable against one.", "The hull is built from a list of measured and predicted phases of these elements, in the same method. Most of those were relaxed by a learned potential and then loosely by DFT, which in a few left the potential's cell as it was.", "The formation energy is relative to fcc In and orthorhombic S₈.", "The gap in r²SCAN+rVV10 is typically 20 to 30% too narrow, by our tests."], "values": {"formation_energy_eV_per_atom": -0.693, "energy_above_hull_meV_per_atom": 13, "cohesive_energy_eV_per_atom": 3.55, "band_gap_eV": 1.25, "gap_is_direct": true, "least_direct_gap_eV": 1.25, "density_g_per_cm3": 4.61, "volume_Å3_per_atom": 26.43, "magnetic_order": "none", "dimensions_of_bonding": 2, "is_polar": false, "nearest_neighbours_Å": {"In–S": 2.52}, "neighbours": {"In": "3 S at 2.52 Å and 1 In at 2.79 Å [InS₃, with angles of 100°]", "S": "3 In at 2.52 Å"}, "lowest_mixture_of_other_formulas": [{"formula": "In6S7", "space_group": "P2_1/m", "share_of_atoms": 0.65, "formation_energy_eV_per_atom": -0.719, "structure_is_from": "the Materials Project"}, {"formula": "In4S3", "space_group": "Pnnm", "share_of_atoms": 0.35, "formation_energy_eV_per_atom": -0.584, "structure_is_by_analogy": true}], "energy_above_that_mixture_meV_per_atom": -21}, "measured": ["Measured on InS (orthorhombic, Pnnm): band gap 2.07 eV (4.2 K).", "Measured on InS (orthorhombic, Pnnm): band gap 1.9 eV.", "Measured on InS (Pnnm): band gap 1.9 eV (single crystal, 300 K, optical measurements).", "Measured on InS (orthorhombic, Pnnm): density 5.2 g/cm³ (298 K).", "Measured on InS (Pnnm): density 5.18 g/cm³.", "Measured on InS (Pnnm): formation enthalpy -33 kcal/mol, or -0.716 eV/atom (298 K).", "Measured on InS (Pnnm): formation enthalpy -138.1 kJ/mol (298.15 K).", "Measured on InS (Pnnm): formation enthalpy -133.9 kJ/mol, or -0.6939 eV/atom (298 K).", "Measured on InS (β, orthorhombic): smallest direct gap 2.58 eV.", "Measured on InS (Pnnm): smallest direct gap 2.45 eV (single crystal, 290 K, electroreflectance).", "Measured on InS (Pnnm): volume 23.29 Å³/atom (diffraction)."], "structure": {"cell": {"a": 3.869, "c": 16.309}, "sites": [["In", "4f", "1/3", "2/3", 0.1645], ["S", "4f", "1/3", "2/3", 0.5928]], "relaxed_in": "r²SCAN+rVV10", "before_relaxation": {"source": "a guess, made by putting other elements into another crystal's structure, and relaxing or resizing it with learned potentials", "space_group": "P6_3/mmc", "cell": {"a": 3.877, "c": 16.853}, "sites": [["In", "4f", "1/3", "2/3", 0.1667], ["S", "4f", "1/3", "2/3", 0.5968]]}}, "notes_on_the_results": {"notes": ["Through its 3 S, In shares corners with 6 In (In–S–In 100°).", "The strongest bonds, judged by their lengths, form layers, and the shortest contact between those is S–S at 3.76 Å.", "The crystal lies 13 meV per atom above another structure of this formula, a measured one (COD 1540925) in space group Pnnm. That structure has a formation energy of −0.706 eV per atom and 23.7 Å³ per atom, and is listed with 8 atoms in its primitive cell. On its own mesh of k-points, that structure's gap is 1.6 eV in r²SCAN+rVV10.", "The relaxed crystal is itself among the listed phases, one built by analogy with a form of InSe.", "No moments survive from a start with parallel spins.", "The band gap is direct, at Γ."]}, "run_times": {"relaxation_and_ground_state": ["The learned potential PET-MAD, first guess at the structure, which DFT may not use (8 atoms): 7 s on 4 vCPUs (AMD EPYC).", "r²SCAN+rVV10 single point (8 atoms, 72 k-points, spin-polarised): 9 s on 4 vCPUs (AMD EPYC).", "r²SCAN+rVV10 relaxation (8 atoms, 72 k-points, 7 steps): 12 s on 4 vCPUs (AMD EPYC).", "r²SCAN+rVV10 relaxation (8 atoms, 300 k-points, 5 steps): 7 s on 16 vCPUs (AMD EPYC).", "r²SCAN+rVV10 single point with band energies, 2 runs (8 atoms, 72 k-points): 8 s (bands at 3 k-points) and 11 s (bands at 56 k-points) on 4 vCPUs (AMD EPYC).", "Together these used 5.0 vCPU-minutes."]}}